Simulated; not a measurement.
{"formula": "CaCO3", "space_group": "P-1", "property": "elastic stiffness", "method": {"name": "r²SCAN, from the stresses under strains of about 1% with the atoms relaxed, at 0 K", "program": "dft", "known_error": "In our tests of r²SCAN on semiconductors and insulators without moments, the bulk modulus was typically 6% from the measured one (167 crystals), and the shear modulus 4%, mostly too high (57)."}, "notes": ["The constants are the independent ones, in Voigt's notation, with x along a and y in the plane of a and b.", "The first three moduli are a polycrystal's, as Hill's means of Reuss's and Voigt's bounds, and they give the sound speeds and the Debye temperature. The hydrostatic bulk modulus is a single crystal's, in the limit of zero pressure. The minimum conductivity is Cahill's estimate of what vibrations alone would carry in the same solid fully disordered, at high temperature, and isn't the crystal's.", "An elastically stable crystal can still have unstable vibrations.", "The remaining notes are on the crystal's structure and ground state.", "The gap in r²SCAN is typically 20 to 30% too narrow, by our tests."], "caution": "Some of these results are doubtful; see the notes after them.", "values": {"bulk_modulus_GPa": 68.4, "shear_modulus_GPa": 34.5, "young_modulus_GPa": 88.6, "poisson_ratio": 0.28, "elastically_stable": true, "elastic_constants_GPa": {"C11": 164, "C12": 47.2, "C13": 52.8, "C22": 158, "C23": 28.3, "C33": 127, "C44": 19.8, "C55": 35.4, "C66": 38.7, "C14": 6.5, "C15": -26.2, "C16": -24.8, "C24": -4.3, "C25": 3.3, "C26": -29.5, "C34": -6.8, "C35": -27.9, "C36": -4.1, "C45": 4.5, "C46": -1.1, "C56": -3.0}, "density_g_per_cm3": 2.85, "hydrostatic_bulk_modulus_GPa": 58.3, "bulk_modulus_bounds_GPa": [58.3, 78.5], "shear_modulus_bounds_GPa": [28.8, 40.2], "universal_anisotropy_index": 2.3, "bulk_over_shear_modulus": 1.98, "young_moduli_along_x_y_z_GPa": [108, 123, 94.2], "linear_compressibilities_along_x_y_z_per_TPa": [5.29, 4.9, 6.97], "longitudinal_sound_speed_km_per_s": 6.34, "transverse_sound_speed_km_per_s": 3.48, "mean_sound_speed_km_per_s": 3.88, "debye_temperature_K": 509, "minimum_lattice_thermal_conductivity_W_per_m_K": 1.4}, "measured": ["Measured on CaCO3 (calcite, R-3c): Debye temperature 498.6 K (single crystal, 298 K, from elastic constants, Hill average from single-crystal elastic constants, ultrasonic pulse).", "Measured on CaCO3 (calcite, R-3c): Debye temperature 494.5 K (single crystal, 298 K, from elastic constants, Hill average from single-crystal elastic constants, ultrasonic pulse).", "Measured on CaCO3 (calcite, R-3c): Poisson's ratio 0.31 (isotropic average).", "Measured on CaCO3 (calcite, R-3c): Poisson's ratio 0.314 (298 K, Hill average from measured single-crystal stiffnesses, ultrasonic pulse).", "Measured on CaCO3 (calcite, R-3c): Poisson's ratio 0.32.", "Measured on CaCO3 (calcite, R-3c): Young's modulus 84.3 GPa.", "Measured on CaCO3 (calcite, R-3c): Young's modulus 85 GPa.", "Measured on CaCO3 (R-3c): bulk modulus 67 GPa (powder, synchrotron X-ray diffraction to 1.75 GPa).", "Measured on CaCO3 (calcite, R-3c): bulk modulus 76.8 GPa (isotropic polycrystal average).", "Measured on CaCO3 (R-3c): density 2.7 g/cm³ (298 K).", "Measured on CaCO3 (calcite, R-3c): density 2.71 g/cm³ (at STP).", "Measured on CaCO3 (calcite, R-3c): density 2.71 g/cm³ (298 K).", "Measured on CaCO3 (calcite, R-3c): longitudinal speed of sound 6.41 km/s.", "Measured on CaCO3 (calcite, R-3c): longitudinal speed of sound 6.64 km/s.", "Measured on CaCO3 (calcite, R-3c): longitudinal speed of sound 6.571 km/s (298 K, Hill average from measured single-crystal stiffnesses, ultrasonic pulse).", "Measured on CaCO3 (calcite, R-3c): shear modulus 32 GPa.", "Measured on CaCO3 (calcite, R-3c): shear modulus 30.7 GPa (isotropic mean value for mineral).", "Measured on CaCO3 (calcite, R-3c): shear modulus 32.28 GPa (298 K, Hill average of single-crystal stiffnesses, ultrasonic pulse).", "Measured on CaCO3 (calcite, R-3c): transverse speed of sound 3.42 km/s.", "Measured on CaCO3 (calcite, R-3c): transverse speed of sound 3.44 km/s (isotropic polycrystal average).", "Measured on CaCO3 (calcite, R-3c): transverse speed of sound 3.425 km/s (298 K, Hill average from measured single-crystal stiffnesses, ultrasonic pulse)."], "structure": {"cell": {"a": 6.211, "b": 6.416, "c": 6.429, "alpha": 94.12, "beta": 105.74, "gamma": 106.44}, "sites": [["Ca", "2i", 0.0409, 0.2642, 0.3273], ["Ca", "2i", 0.4521, 0.8081, 0.222], ["C", "2i", 0.0105, 0.2408, 0.7767], ["C", "2i", 0.4795, 0.2691, 0.2649], ["O", "2i", 0.0431, 0.7717, 0.0467], ["O", "2i", 0.0837, 0.6494, 0.3629], ["O", "2i", 0.1422, 0.1372, 0.7227], ["O", "2i", 0.3802, 0.1372, 0.3802], ["O", "2i", 0.389, 0.7958, 0.8329], ["O", "2i", 0.438, 0.45, 0.2477]], "relaxed_in": "r²SCAN", "starting_structure": "a calculated one from the Materials Project"}, "ground_state": {"method": "r²SCAN", "program": "dft", "energy_above_hull_meV_per_atom": 0, "magnetic_order": "none"}, "notes_on_the_results": {"notes": ["The crystal is so anisotropic that its polycrystal's shear modulus, and what follows from that, is only a rough guide."]}, "run_times": {"this_property": ["r²SCAN relaxation in a fixed cell for the elastic constants, 13 runs (20 atoms, 96 k-points): from 10 s (2 steps) to 33 s (5 steps) on 16 vCPUs (AMD EPYC), summing to 4.4 min."]}}